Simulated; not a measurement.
{"formula": "Sn(PF6)F", "space_group": "P1", "property": "point defect", "of": {"defect": "Mg on Sn's site", "site": ["Sn", "1a", 0, 0, 0]}, "method": {"name": "r²SCAN+rVV10 supercell at one k-point, searched from several starting structures in PBEsol, corrected for its size, and set against HSE06's band edges", "program": "VASP 6.6.1, with our DFT code for the band edges and the permittivity, and pydefect 0.10.1 for the correction"}, "notes": ["Charges from +2 to −2 were calculated, in a supercell of 90 atoms whose images lie 10.4 Å apart. There, at one mean-value k-point, away from Γ, VASP relaxed 17 defect structures with PBEsol, and then, with r²SCAN+rVV10, the best at each charge that the defect held. A relaxation stops, often at its first step in the second functional, once it is predicted to gain under 4 meV more in the first or 8 meV in the second, and that gain is counted. One that runs out of steps may have up to 50 meV left. The size correction (after Kumagai and Oba) uses a static permittivity of 10.9 to 17.9 by axis. Of two sites it is on the one that is lowest at a charge of 0, by 0.04 eV in PBEsol. Its other charges were started only there, and on another site its levels may differ.", "The remaining notes are on the crystal's structure and ground state.", "The gap of a halide in r²SCAN+rVV10 is typically 25 to 35% too narrow, by our tests."], "caution": "Some of these results are doubtful; see the notes after them.", "structure": {"cell": {"a": 4.697, "b": 6.998, "c": 7.218, "alpha": 105.32, "beta": 103.42, "gamma": 90.5}, "sites": [["Sn", "1a", 0, 0, 0], ["Sn", "1a", 0.3491, 0.6933, 0.597], ["P", "1a", 0.5954, 0.5394, 0.0864], ["P", "1a", 0.887, 0.158, 0.5167], ["F", "1a", 0.0279, 0.9495, 0.4279], ["F", "1a", 0.0847, 0.1621, 0.7375], ["F", "1a", 0.1533, 0.2774, 0.4795], ["F", "1a", 0.3365, 0.4197, 0.1269], ["F", "1a", 0.3923, 0.5331, 0.8649], ["F", "1a", 0.4656, 0.7466, 0.1751], ["F", "1a", 0.5396, 0.9243, 0.868], ["F", "1a", 0.627, 0.0338, 0.5547], ["F", "1a", 0.6955, 0.1438, 0.2962], ["F", "1a", 0.7233, 0.3342, 0.9894], ["F", "1a", 0.7583, 0.3624, 0.6064], ["F", "1a", 0.8007, 0.5497, 0.301], ["F", "1a", 0.8573, 0.6612, 0.0399], ["F", "1a", 0.986, 0.7701, 0.7274]], "relaxed_in": "r²SCAN+rVV10", "starting_structure": "a guess, made by putting other elements into another crystal's structure, and relaxing or resizing it with learned potentials"}, "values": {"stable_charges": null, "transition_levels": null, "formation_energy_with_fermi_level_at_valence_band_top_eV": null, "formation_energy_with_fermi_level_in_mid_gap_eV": null}, "ground_state": {"method": "r²SCAN+rVV10", "program": "our DFT code", "energy_above_hull_meV_per_atom": 0, "magnetic_order": "none"}, "notes_on_the_results": {"notes": ["The band edges are HSE06's, by our DFT code, 6.2 eV apart. Aligned by the mean electrostatic potential, HSE06's valence-band top lies 0.47 eV below r²SCAN+rVV10's, and its conduction-band bottom 0.40 eV above r²SCAN+rVV10's, whose gap is 5.38 eV with the supercell's settings. These values leave out spin–orbit coupling, which narrows the ground state's gap by 0.05 eV. Unless it is said below, a deep level stays put while those edges move, so its depth changes by that edge's shift.", "The defect's levels aren't settled, since at a charge of +2 the whole cell rearranged. Started from the same rearrangement, the perfect supercell gains nothing that matters in PBEsol, so the rearrangement is the defect's own, and reaches too far for this cell.", "The study goes on without counting those runs of the defect, so none of the numbers below is settled. As the Fermi level rises through the gap, the defect's charge goes from +2 to 0. (+2/0) lies 1.43 eV above the valence-band top and 4.81 eV below the conduction-band bottom. It takes more than one electron at once (negative U), and there the charge +1 lies 0.43 eV higher.", "At a charge of 0, it has 6 F at 1.91 to 2.32 Å, where Sn had 4 F at 2.15 to 2.56 Å (of which 1 F is now 3.16 Å away), and lies 1.0 Å off the site, and 3 F atoms have moved 0.6 to 0.8 Å towards the defect's site. At a charge of +2, it has 6 F at 1.91 to 2.06 Å, where Sn had 4 F at 2.15 to 2.56 Å (of which 2 F are now 3.64 to 4.16 Å away), and lies 2.1 Å off the site, and 2 F atoms have moved 2.0 to 2.3 Å towards the defect's site.", "Formation energy, not settled: 1.02 eV with the Fermi level in mid-gap (−1.85 eV at the valence-band top and 1.02 eV at the conduction-band bottom), under the conditions of growth that favour the defect most, with chemical potentials, counted from the elements at 0 K, of −4.83 eV for Mg and −0.92 eV for Sn, in equilibrium with solid PF₅ from the Materials Project and solid MgF₂ from the Materials Project. Where the energy is below zero, the defect would form until it had moved the Fermi level.", "At a charge of +2 the defect can capture an electron from the conduction-band bottom, which frees 4.38 eV. Its luminescence isn't settled, since its levels aren't, so these numbers are only for information. The atoms then move, by 7.8 amu^½ Å in mass-weighted distance, and give 2.49 eV to phonons, so the emission peaks at 1.90 eV. Of that relaxation, 0.59 eV is the correction for the cell's size, mostly for the ions' polarisation beyond it. The motion and its forces are only those within the cell. By the forces that set off that motion, the phonons' mean energy is 53 meV, and so the Huang–Rhys factor is 47. That makes the band 0.86 eV wide at half its height in the cold, and 0.97 eV at 300 K. The two states' parabolas cross 0.36 eV up, which is the classical barrier to capture without light. Any error in HSE06's gap passes into these energies. This capture is at the level (+2/+1), 1.86 eV above the valence-band top and 4.38 eV below the conduction-band bottom. That isn't among the levels above, since the state at a charge of +1 misses being stable by 0.43 eV where it comes nearest. In that state, with one unpaired electron and 53% of the atoms' spin on one Sn, it has 6 F at 1.92 to 2.14 Å, where Sn had 4 F at 2.15 to 2.56 Å (of which 2 F are now 3.22 to 4.23 Å away), and lies 1.9 Å off the site, and 2 F atoms have moved 2.0 to 2.1 Å towards the defect's site.", "At a charge of +2 at least one starting structure didn't settle, or rearranged the whole cell, and is left out.", "These further numbers aren't settled. Another state at a charge of +2 isn't counted, since the whole cell rearranged. If it is counted, then by r²SCAN+rVV10's own states, at +2, +1 and 0, the uncounted state at a charge of +2 misses being stable by 0.09 eV.", "At a charge of +2 it has moved so far that it is really an interstitial beside a vacancy. An electron that might trap itself beside it wasn't sought. This Mg has no valence electron left to give once the defect's charge is 0, so at +2 the further holes are on the host's atoms. Only the nearest neighbours are listed, so longer bonds may be left out."], "on_the_method": {"known_error": "This sort of defect wasn't checked systematically, but donors' levels deeper than 0.1 eV were 0.4 eV from measured ones on average, and anion vacancies' 0.6 eV; formation energies were 0.5 eV off for Schottky and Frenkel pairs, nearly all in halides, and a like calculation of neutral oxygen vacancies was 0.8 eV off."}}, "run_times": {"this_property": ["Our DFT code, r²SCAN single point (18 atoms, 45 k-points): 16 s on 4 vCPUs (AMD EPYC).", "Our DFT code, r²SCAN single point (18 atoms, 200 k-points): 14 s on 16 vCPUs (AMD EPYC).", "Our DFT code, r²SCAN single point with band energies, 3 runs (18 atoms, 45 k-points): from 6 s (bands at 30 k-points) to 20 s (bands at 170 k-points) on 16 vCPUs, summing to 37 s.", "Our DFT code, HSE06 single point with band energies (18 atoms, 36 k-points, bands at 2 k-points): 2.1 min on 16 vCPUs (Intel Xeon).", "Our DFT code, r²SCAN single point with band energies (18 atoms, 96 k-points, bands at 4 k-points): 6 s on 16 vCPUs (AMD EPYC).", "Our DFT code, r²SCAN DFPT Γ-point phonons, permittivity and Born charges with their ground state (18 atoms, 45 k-points, further k-points of its own for the field's response): 96 s on 16 vCPUs (Intel Xeon).", "pydefect, finite-size charge corrections, 17 runs: 2 to 4 s each on 4 vCPUs, summing to 40 s.", "Its runs, timed or not, include those on the perfect crystal, and any on an element, but not those behind its hull of competing phases."]}}